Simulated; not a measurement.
{"formula": "BAsO4", "space_group": "I-4", "property": "lattice thermal conductivity", "of": {"temperature_K": 600}, "method": {"name": "the phonons' Boltzmann equation with three-phonon, four-phonon and isotope scattering, and wave-like tunnelling between branches, on forces from r²SCAN", "program": "The DFT code, phono3py 4.13 and FourPhonon 1.3, with our own scripts for the force constants", "known_error": "In our test of r²SCAN near 300 K on 44 crystals that are bonded in three dimensions, it lay typically 13% above single crystals' measured values and 50% above polycrystals', and one in ten was off by a factor of 2."}, "notes": ["The crystal is taken as perfectly ordered, and any mixing of its elements on one kind of site, as in a solid solution, would usually lower the conductivity, and greatly if their masses differ widely.", "The conductivity is a mean over directions, for the perfect lattice as it is at 0 K, whether or not that survives to this temperature.", "The force constants were fitted to the forces in 244 randomly displaced supercells, with Born charges found by perturbation theory with r²SCAN.", "The strongest bonds set the cubic forces' share, which says little of a loosely held atom.", "The carriers' medians are weighted by the heat that each mode carries, and that of the free path needn't be the product of the other two. These medians follow whichever modes still carry the heat, so more scattering can raise them.", "Branches are counted from the lowest at each wavevector.", "The phonons' mesh has 2,366 wavevectors, and a listed mode's share of the heat is that of all its equivalent wavevectors together. The modes nearest Γ also stand for the longer waves that the mesh misses, so their shares, and those of the lowest frequencies, depend on the mesh. The four-phonon rates are sampled at random, so the lifetime and share of a mode that is scattered mostly that way can be far off.", "Tunnelling between branches is in the conductivity, and is left out of the shares of the heat and of the medians.", "The grains' walls are taken to scatter every phonon. The values by axis within one grain have the bulk crystal's tunnelling.", "Wavevectors q are in the reciprocal axes of the conventional cell.", "The remaining notes are on the crystal's structure and ground state.", "The gap in r²SCAN is typically 20 to 30% too narrow, by our tests."], "values": {"conductivity_W_per_m_K": 16, "conductivity_by_axis_W_per_m_K": {"a": 17, "b": 17, "c": 14}, "isotopically_pure_conductivity_W_per_m_K": 16, "conductivity_in_100_nm_grains_W_per_m_K": 11, "conductivity_by_axis_within_one_100_nm_grain_W_per_m_K": {"a": 12, "b": 12, "c": 9.0}, "frequency_below_which_heat_is_carried_in_100_nm_grains_cm-1": {"50%": 116, "90%": 225}, "percent_of_heat_by_the_lowest_three_branches_in_100_nm_grains": 90, "lattice_thermal_diffusivity_mm2_per_s": 5.4, "isochoric_heat_capacity_MJ_per_m3_K": 3.04, "heat_carriers": {"median_free_path_nm": 29, "median_speed_km_per_s": 4.0, "median_lifetime_ps": 7.4, "percent_of_heat_capacity_that_carries_half_the_heat": 2.0}, "frequency_below_which_heat_is_carried_cm-1": {"50%": 94, "90%": 198}, "percent_of_heat_by_frequency_cm-1": {"0 to 50": 25, "50 to 100": 30, "100 to 150": 26, "150 to 200": 11, "200 to 250": 4, "250 to 300": 1, "over 300": 4}, "percent_of_heat_by_branch": {"1": 25, "2": 34, "3": 33, "4": 2, "5": 1, "6": 2, "7 to 18": 2}, "modes_that_carry_the_most_heat": [{"branch": 3, "at": "q = (1/13, 0, 0)", "equivalent_wavevectors": 4, "frequency_cm-1": 34, "speed_km_per_s": 5.8, "lifetime_ps": 98, "percent_of_heat": 3.6}, {"branch": 3, "at": "q = (0, 0, 1/7)", "equivalent_wavevectors": 2, "frequency_cm-1": 41, "speed_km_per_s": 5.9, "lifetime_ps": 97, "percent_of_heat": 2.4}, {"branch": 3, "at": "q = (1/13, 0, 1/7)", "equivalent_wavevectors": 8, "frequency_cm-1": 57, "speed_km_per_s": 6.2, "lifetime_ps": 27, "percent_of_heat": 2.2}, {"branch": 1, "at": "q = (1/13, 0, 1/7)", "equivalent_wavevectors": 8, "frequency_cm-1": 29, "speed_km_per_s": 3.1, "lifetime_ps": 88, "percent_of_heat": 1.9}, {"branch": 2, "at": "q = (1/13, 0, 1/7)", "equivalent_wavevectors": 8, "frequency_cm-1": 34, "speed_km_per_s": 4.0, "lifetime_ps": 55, "percent_of_heat": 1.9}, {"branch": 2, "at": "q = (1/13, 1/13, 0)", "equivalent_wavevectors": 4, "frequency_cm-1": 34, "speed_km_per_s": 5.3, "lifetime_ps": 67, "percent_of_heat": 1.8}, {"branch": 3, "at": "q = (1/13, 1/13, 0)", "equivalent_wavevectors": 4, "frequency_cm-1": 39, "speed_km_per_s": 5.3, "lifetime_ps": 64, "percent_of_heat": 1.7}, {"branch": 2, "at": "q = (1/13, 0, 0)", "equivalent_wavevectors": 4, "frequency_cm-1": 24, "speed_km_per_s": 4.0, "lifetime_ps": 96, "percent_of_heat": 1.7}], "heat_capacity_weighted_anharmonic_linewidth_percent_of_frequency": 1.7, "cubic_forces_at_classical_thermal_displacements_percent_of_harmonic": 18, "four_phonon_percent_of_heat_carrying_phonons_scattering": 18, "tunnelling_percent_of_conductivity": 2}, "structure": {"cell": {"a": 4.486, "c": 6.813}, "sites": [["B", "2a", 0, 0, 0], ["As", "2c", 0, 0.5, 0.25], ["O", "8g", 0.1579, 0.2246, 0.1175]], "relaxed_in": "r²SCAN", "starting_structure": "a measured one from the Crystallography Open Database"}, "ground_state": {"method": "r²SCAN", "program": "dft", "energy_above_hull_meV_per_atom": 0, "magnetic_order": "none"}, "notes_on_the_results": {"notes": ["The conductivity would be 24% higher without four-phonon scattering, and 1% lower in the relaxation-time approximation.", "Our own correction for the longest sound waves, which phono3py's mesh samples poorly, gives 9% of the conductivity.", "By the fitted force constants, the lowest optical mode at Γ is 216 cm⁻¹, with 95% of its kinetic energy on O; and the lowest mode of the waves that double the cell, at q = (1/2, 0, 1/2), is 78 cm⁻¹, with 51% of its kinetic energy on As and 43% on O.", "A separate calculation of its harmonic spectrum, by frozen waves, found no imaginary mode at its own wavevectors.", "The remaining notes are on the crystal's structure and ground state.", "An estimate puts this formula's other structure higher. It rests on a stored DFT result in the DFT code's r²SCAN+rVV10, shifted by a fit to the scale of the DFT code's r²SCAN. Only the shift depends on a structure that a learned potential relaxed."]}, "run_times": {"this_property": ["Drawing of randomly displaced supercells: 1 s on 4 vCPUs (AMD EPYC).", "r²SCAN single point, 248 runs: from 5 s (18 atoms, 12 k-points) to 12 s (30 atoms, 16 k-points) on 4 vCPUs (AMD EPYC), summing to 30 min.", "r²SCAN DFPT permittivity and Born charges with their ground state (6 atoms, 5×5×5 k-mesh, further k-points of its own for the field's response): 7 s on 4 vCPUs (AMD EPYC).", "phono3py and FourPhonon, phonon Boltzmann transport with three-phonon scattering and randomly sampled four-phonon processes, after a fit of force constants to given forces (6 atoms, 2,366 three-phonon q-points): 5.6 min on 16 vCPUs (AMD EPYC).", "Together these used 3.5 vCPU-hours."]}}